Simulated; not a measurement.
{"what": "the O 1s, Al 2p and In 3d XPS lines at a defect", "defect": "interstitial O", "place": "1.4 Å into the amorphous Al₂O₃ from interface 2, amorphous InGaZn₄O₇ over amorphous Al₂O₃", "stack": "amorphous Al₂O₃ on amorphous InGaZn₄O₇", "series": ["XPS lines: interstitial O in a stack of amorphous Al₂O₃ on amorphous InGaZn₄O₇, by its depth at interface 2, amorphous InGaZn₄O₇ over amorphous Al₂O₃"], "model": "The clean cell has 273 atoms and is 11.0 × 11.0 Å in the plane. It repeats 14 Å of amorphous InGaZn₄O₇ and 11 Å of amorphous Al₂O₃, with no vacuum. The periodic stack has 14 Å of amorphous InGaZn₄O₇ and 11 Å of amorphous Al₂O₃, with two abrupt interfaces and no hydrogen. Both glasses were melted and quenched together, with walls to keep their cations from mixing, on the learned potential NEP89, and then annealed on the learned potential PET-MAD, while a restraint kept the layers from polarising along the normal. This one was chosen from 10 that r²SCAN relaxed, by their energies, gaps, built-in fields and odd coordinations. r²SCAN aged it by keeping whichever of 490 local disturbances lowered it, and relaxed its atoms and its period at a fixed area. The disorder of so small a cell leaves a built-in field of about 0.6 V/nm in the amorphous Al₂O₃, in r²SCAN. It is one model of many possible local structures.", "method": "XPS binding energies by ΔSCF in VASP 6.6.1, with plane waves to 420 eV and PAW potentials, in the screened hybrid HSE06, the meta-GGA r²SCAN and the GGA PBEsol, each self-consistent. A binding energy is the total energy with one core electron taken from one atom, less the ground state's, with the atoms held. The valence electrons relax about the hole. The hole is spherical and has no spin, and the other core electrons are frozen, so there are no multiplets, spin–orbit splittings, satellites or widths. The structures were relaxed beforehand in our DFT code's HSE06. The runs have the one k-point (¼, ¼, ¼). The electron leaves the cell, and the hole's periodic images are removed by this study's own solution of Komsa and Pasquarello's model, with the layers' calculated optical permittivities. That leaves a lone hole at its nearest interface, with the thick layer on each side going on for ever, and with any layer of under 8.5 Å between them as it is. No layer has free carriers. The defect has the lowest form that a search found near its site, from starts that were built by rule or proposed by learned potentials. It's named as it was built, and its bonds show what it became. Only a few of the added and near atoms have a hole. Most near ones were picked for a bond to an added atom or for the largest change of their potential in our DFT code, so they aren't typical. Each charge has the spin that a search for lower electronic states found in our DFT code, and keeps it with the hole. Of the charges that stayed at the defect, those given are up to three that HSE06 has lowest as the Fermi level crosses the upper half of the gap of amorphous InGaZn₄O₇, with the one at its top, and the neutral one of a bare O vacancy. None under −4 was tried, and those over +4 only for some impurities and added protons. The defect's own images are removed by that model too, with static permittivities, and its cell is lined up with the clean stack at the far atoms. The PAW files are Al_GW, Ga_d, In_d, O and Zn. VASP's warning from BRMIX comes once, as a charged cell's run starts from neutral atoms' densities, and is harmless there. Where mixing didn't settle, a run went on by direct minimisation, and any error from FEXCP is that first try's.", "known_errors": "Against measurements, this study's HSE06 values (r²SCAN's at metals) were off on average by 0.32 eV (28.4%) in 55 shifts of atoms at interfaces or defects (with the right sign in 50 of the 51 of 0.3 eV or more), 0.33 eV (12.1%) in 16 shifts between layers (with the right sign in 16 of the 16 of 0.3 eV or more) and 0.42 eV (42% of a typical shift of 1 eV) in 38 lines counted from another element's or from a metal's Fermi level. Our marks are 25% with nine right signs in ten for each of the first two groups, and 0.5 eV for the third. By those, the first misses. Without GeO₂'s values, whose miss led us to change Ge's PAW file, the first group was 0.29 eV (26.6%) off, and the first misses. 49 more measured values have no calculated one. A measured peak's assignment to a bonding is itself often inferred, and some were measured on another shell, as Ga's and Ge's 3d. Of the shifts in the first two groups, O's 12 were 0.50 eV (32.1%) off; In's 2 were 0.20 eV (41%) off, too small. As a test of the frozen core, HSE06's shifts between gas molecules were set against all-electron ΔSCF in PySCF: O 1s was, on average over 15 shifts, 0.02 eV (1%) off; Al 2p was, on average over 2 shifts, 0.15 eV (12%) off; In 3d was, in one shift, within 0.01 eV (1%). In r²SCAN, a cell of twice the area moved six shifts in three clean stacks by up to 0.04 eV (4% of a shift of 1 eV), and a 4 × 4 mesh of k-points by up to 0.01. A shift between two layers includes this model's interface dipole. Its error can only be judged from the band offsets, which have the functional's own error too. Over this study's defects the size checks average 0.02, 0.03 and 0.07 eV at charges 0, ±1 and ±2 (about 9, 3 and 6% of the initial-state changes), though far-reaching forms have none. At ±3 and ±4, where few have one, the correction for the defect's images averages 0.4 eV (25%). No higher charge has one, so those are the least sure. ", "notes": ["With the defect in charge 0, the added atom has pushed one of the stack's own over 2 Å away; 10 bonds beyond the defect's own atoms have formed or broken, so the changes include a rearrangement of the stack.", "With the defect in charge −2, the added atom has displaced one of the stack's own, which leaves O109 as the interstitial, and the place and centre given are O109's; 11 bonds beyond the defect's own atoms have formed or broken, so the changes include a rearrangement of the stack.", "No value is given where the hole pulls an empty level under the filled ones, and draws electrons into it, which sudden photoemission need not do. That is so in PBEsol for O223 in charge 0."], "conventions": "A shift is positive where the binding energy is higher, and counts from a layer's mean line in the clean stack: O 1s and In 3d from that of the amorphous InGaZn₄O₇ and O 1s and Al 2p from that of the amorphous Al₂O₃. A mean line is that of the layer's regular inner atoms, with their mean initial state and the mean screening of up to three of them. A shift's initial-state part is that of the core's Kohn–Sham level in the ground state, and its final-state part is the rest, which comes from how the hole is screened. Where both layers have an element, each atom's shift counts from the layer in which it lies. No shift between the two layers is given, since this model's interface dipole is probably far from a real stack's. Each binding energy is calculated as a difference from the same line in a gas, and put on an absolute scale by the measured O 1s at 539.9 eV in H₂O (as given in Huang, J. Chem. Theory Comput., 20, 7990, 2024) and Al 2p at 79.33 eV in Al(C₅H₇O₂)₃ (as given in Schaaf, Lawrence Berkeley Laboratory preprint LBL-4176, 1975, on an old scale that is probably about 0.2 eV low). A shift uses no measured value. The valence edge of amorphous InGaZn₄O₇ is its bulk's, at the layer's middle in the clean stack, in each functional's own bands, and a crystal's includes spin–orbit coupling. Its distance from this cell's last filled level is our DFT code's, with r²SCAN's for PBEsol. A measurement from the Fermi level is higher by that level's height over the edge. An IAO charge is an atom's charge in our DFT code's intrinsic atomic orbitals, in HSE06, without the hole. Atoms keep their numbers in the clean stack. A depth counts from the plane that divides two layers, which an interface's own atoms can lie on either side of. Interface 1 is amorphous InGaZn₄O₇ under amorphous Al₂O₃. Interface 2 is amorphous InGaZn₄O₇ over amorphous Al₂O₃. Added atoms follow the last. A change is an atom's binding energy with the defect, less its own in the clean stack. Places in Å count from the defect's centre, with z across the layers.", "mean_lines_of_the_clean_stack": [{"line": "In 3d", "layer": "amorphous InGaZn₄O₇", "inner_atoms": 8, "of_which_a_hole_counts_in_the_mean": 3, "shift_eV": "the zero", "In 3d binding energy from the valence edge of amorphous InGaZn₄O₇, less that of gaseous InCl₃ from the vacuum, eV": {"HSE06": -10.81, "r²SCAN": -10.08, "PBEsol": -9.91}, "standard_deviation_of_their_initial_state_shifts_in_PBEsol_eV": 0.33, "slope_of_the_layer's_initial_state_shifts_along_z_in_PBEsol_eV_per_nm": -0.35, "part of the line that is screening by the other layers, in the continuum model, eV": 0.03}, {"line": "O 1s", "layer": "amorphous InGaZn₄O₇", "inner_atoms": 42, "of_which_a_hole_counts_in_the_mean": 3, "shift_eV": "the zero", "O 1s binding energy from the valence edge of amorphous InGaZn₄O₇, eV": {"HSE06": 527.95, "r²SCAN": 528.76, "PBEsol": 529.07}, "standard_deviation_of_their_initial_state_shifts_in_PBEsol_eV": 0.35, "slope_of_the_layer's_initial_state_shifts_along_z_in_PBEsol_eV_per_nm": -0.35, "part of the line that is screening by the other layers, in the continuum model, eV": 0.03}, {"line": "Al 2p", "layer": "amorphous Al₂O₃", "inner_atoms": 26, "of_which_a_hole_counts_in_the_mean": 3, "shift_eV": "the zero", "Al 2p binding energy on a scale that puts the mean O 1s line of the amorphous Al₂O₃ at 531 eV, eV": {"HSE06": 74.61, "r²SCAN": 74.56, "PBEsol": 74.47}, "standard_deviation_of_their_initial_state_shifts_in_PBEsol_eV": 0.28, "slope_of_the_layer's_initial_state_shifts_along_z_in_PBEsol_eV_per_nm": 0.39, "part of the line that is screening by the other layers, in the continuum model, eV": -0.05}, {"line": "O 1s", "layer": "amorphous Al₂O₃", "inner_atoms": 34, "of_which_a_hole_counts_in_the_mean": 3, "shift_eV": "the zero", "standard_deviation_of_their_initial_state_shifts_in_PBEsol_eV": 0.35, "slope_of_the_layer's_initial_state_shifts_along_z_in_PBEsol_eV_per_nm": 0.39, "part of the line that is screening by the other layers, in the continuum model, eV": -0.05}], "the_same_atoms_in_the_clean_stack": [{"atom": "Al169", "place": "2.2 Å into the amorphous Al₂O₃ from interface 2", "bonds_angstrom": {"O100": 1.732, "O109": 1.791, "O129": 1.847, "O198": 1.883}, "iao_charge": 1.38, "Al 2p shift, eV": {"HSE06": 0.92, "r²SCAN": 0.85, "PBEsol": 0.83}, "parts_of_PBEsol's_shift_eV": {"initial_state": 0.9, "final_state": -0.07}}, {"atom": "In20", "place": "0.7 Å into the amorphous InGaZn₄O₇ from interface 2", "bonds_angstrom": {"O109": 2.134, "O226": 2.215, "O240": 2.227, "O135": 2.227, "O139": 2.303, "O120": 2.324}, "iao_charge": 1.25, "In 3d shift, eV": {"HSE06": 0.41, "r²SCAN": 0.43, "PBEsol": 0.36}, "parts_of_PBEsol's_shift_eV": {"initial_state": 0.27, "final_state": 0.09}}, {"atom": "O223", "place": "2.4 Å into the amorphous Al₂O₃ from interface 2", "bonds_angstrom": {"Al178": 1.799, "Al154": 1.807, "Al159": 1.874}, "bond_angles_degrees": [97, 121, 130], "iao_charge": -0.91, "O 1s shift, eV": {"HSE06": -0.32, "r²SCAN": -0.34, "PBEsol": -0.35}, "parts_of_PBEsol's_shift_eV": {"initial_state": -0.3, "final_state": -0.05}}], "with_the_defect": [{"charge": "0", "net_spin_moment_mu_B": 0, "Fermi levels at which our DFT code's HSE06 has it lowest of the charges that stayed at the defect, in eV over the valence edge of amorphous InGaZn₄O₇ where that layer comes nearest, in a gap of 2.47 eV": [0.86, 1.49], "place": "1.4 Å into the amorphous Al₂O₃ from interface 2", "new_bonds_angstrom": {"In20–O274": 2.29, "Zn26–O135": 2.11, "Zn43–O135": 2.14, "Zn58–O135": 2.29, "O127–Al178": 2.02, "O135–O223": 1.45, "Al152–O274": 1.75, "Al154–O274": 1.83}, "broken_bonds_angstrom": {"In20–O135": 3.76, "Zn26–O84": 2.69, "O135–Al152": 3.05, "O135–Al154": 2.58, "Al178–O223": 2.36}, "atoms_with_a_hole": [{"atom": "O274", "which": "added", "place": "1.4 Å into the amorphous Al₂O₃ from interface 2", "bonds_angstrom": {"Al152": 1.753, "Al154": 1.829, "In20": 2.294}, "bond_angles_degrees": [100, 122, 132], "iao_charge": -0.89, "O 1s shift, eV": {"HSE06": -0.19, "r²SCAN": -0.23, "PBEsol": -0.24}, "parts_of_PBEsol's_shift_eV": {"initial_state": 0.2, "final_state": -0.44}}, {"atom": "Al169", "which": "2.6 Å from the defect's centre", "place": "2.2 Å into the amorphous Al₂O₃ from interface 2", "bonds_angstrom": {"O100": 1.742, "O109": 1.793, "O129": 1.837, "O198": 1.892}, "iao_charge": 1.37, "Al 2p shift, eV": {"HSE06": 0.9, "r²SCAN": 0.84, "PBEsol": 0.8}, "parts_of_PBEsol's_shift_eV": {"initial_state": 0.89, "final_state": -0.09}, "change_eV": {"HSE06": -0.02, "r²SCAN": -0.01, "PBEsol": -0.02}, "parts_of_PBEsol's_change_eV": {"initial_state": -0.02, "final_state": 0.0}}, {"atom": "In20", "which": "bonded to the added O", "place": "0.7 Å into the amorphous InGaZn₄O₇ from interface 2", "bonds_angstrom": {"O109": 2.131, "O226": 2.201, "O240": 2.232, "O274": 2.294, "O120": 2.296, "O139": 2.305}, "iao_charge": 1.25, "In 3d shift, eV": {"HSE06": 0.38, "r²SCAN": 0.4, "PBEsol": 0.33}, "parts_of_PBEsol's_shift_eV": {"initial_state": 0.24, "final_state": 0.09}, "change_eV": {"HSE06": -0.03, "r²SCAN": -0.03, "PBEsol": -0.03}, "parts_of_PBEsol's_change_eV": {"initial_state": -0.02, "final_state": -0.01}}, {"atom": "O223", "which": "2.8 Å from the defect's centre", "place": "2.2 Å into the amorphous Al₂O₃ from interface 2", "bonds_angstrom": {"O135": 1.454, "Al154": 1.93, "Al159": 1.992}, "bond_angles_degrees": [98, 107, 128], "iao_charge": -0.42, "O 1s shift, eV": {"HSE06": 2.25, "r²SCAN": 2.09}, "change_eV": {"HSE06": 2.57, "r²SCAN": 2.43}}], "near_atoms_angstrom": {"O274": [0.0, 0.0, 0.0], "Al152": [-0.65, -1.62, -0.11], "Al154": [-0.63, 1.38, -1.02], "In20": [0.89, -0.07, 2.11], "Al169": [2.16, -1.22, -0.75], "O254": [0.97, 2.16, -1.16], "O135": [-2.48, 0.7, 0.64], "O100": [1.64, -0.28, -2.13], "O129": [0.83, -2.49, -0.75], "O113": [-1.11, -1.94, 1.58], "O223": [-2.5, 0.93, -0.8], "O109": [2.37, -1.15, 1.03], "O221": [-2.01, -1.75, -1.28], "O240": [1.89, 1.85, 1.57], "O267": [-0.9, 2.98, 0.0], "O226": [-0.67, 1.29, 2.87], "Al177": [1.06, 3.04, 0.47]}, "PBEsol's initial-state changes of the near atoms' lines, with no hole, eV": {"Al152 2p": 0.09, "Al154 2p": 0.41, "In20 3d": -0.02, "Al169 2p": -0.02, "O254 1s": 0.21, "O135 1s": 1.81, "O100 1s": 0.03, "O129 1s": -0.03, "O113 1s": -0.05, "O223 1s": 2.97, "O109 1s": -0.04, "O221 1s": 0.19, "O240 1s": -0.09, "O267 1s": 0.12, "O226 1s": 0.01, "Al177 2p": -0.03}}, {"charge": "−2", "net_spin_moment_mu_B": 0, "Fermi levels at which our DFT code's HSE06 has it lowest of the charges that stayed at the defect, in eV over the valence edge of amorphous InGaZn₄O₇ where that layer comes nearest, in a gap of 2.47 eV": [1.49, 2.47], "place": "1.9 Å into the amorphous Al₂O₃ from interface 2", "new_bonds_angstrom": {"In20–O113": 2.47, "In20–O274": 2.12, "Zn39–O107": 2.21, "Zn47–O139": 2.05, "O109–Al156": 1.88, "O109–Al172": 1.74, "Al155–O227": 2.07, "Al169–O274": 1.84, "Al189–O274": 1.78}, "broken_bonds_angstrom": {"In20–O109": 4.5, "In20–O139": 2.87, "Zn39–O89": 2.79, "O109–Al189": 3.19, "Al172–O227": 3.41}, "atoms_with_a_hole": [{"atom": "O274", "which": "added, and now on one of the stack's own sites", "place": "0.3 Å into the amorphous Al₂O₃ from interface 2", "bonds_angstrom": {"Al189": 1.779, "Al169": 1.838, "In20": 2.115}, "bond_angles_degrees": [114, 119, 126], "iao_charge": -0.89, "O 1s shift, eV": {"HSE06": -0.32, "r²SCAN": -0.36, "PBEsol": -0.37}, "parts_of_PBEsol's_shift_eV": {"initial_state": 0.14, "final_state": -0.51}}, {"atom": "Al169", "which": "bonded to the added O", "place": "2.1 Å into the amorphous Al₂O₃ from interface 2", "bonds_angstrom": {"O109": 1.755, "O100": 1.789, "O274": 1.838, "O129": 1.94, "O198": 2.08}, "iao_charge": 1.32, "Al 2p shift, eV": {"HSE06": -0.55, "r²SCAN": -0.57, "PBEsol": -0.53}, "parts_of_PBEsol's_shift_eV": {"initial_state": -0.44, "final_state": -0.09}, "change_eV": {"HSE06": -1.47, "r²SCAN": -1.42, "PBEsol": -1.36}, "parts_of_PBEsol's_change_eV": {"initial_state": -1.34, "final_state": -0.02}}, {"atom": "In20", "which": "bonded to the added O", "place": "0.5 Å into the amorphous InGaZn₄O₇ from interface 2", "bonds_angstrom": {"O274": 2.115, "O135": 2.144, "O226": 2.187, "O240": 2.25, "O120": 2.325, "O113": 2.467}, "iao_charge": 1.25, "In 3d shift, eV": {"HSE06": 0.15, "r²SCAN": 0.17, "PBEsol": 0.14}, "parts_of_PBEsol's_shift_eV": {"initial_state": 0.01, "final_state": 0.13}, "change_eV": {"HSE06": -0.27, "r²SCAN": -0.26, "PBEsol": -0.22}, "parts_of_PBEsol's_change_eV": {"initial_state": -0.25, "final_state": 0.03}}, {"atom": "O223", "which": "6.9 Å from the defect's centre", "place": "2.4 Å into the amorphous Al₂O₃ from interface 2", "bonds_angstrom": {"Al154": 1.784, "Al178": 1.787, "Al159": 1.855}, "bond_angles_degrees": [98, 123, 127], "iao_charge": -0.91, "O 1s shift, eV": {"HSE06": -0.69, "r²SCAN": -0.69, "PBEsol": -0.66}, "parts_of_PBEsol's_shift_eV": {"initial_state": -0.71, "final_state": 0.05}, "change_eV": {"HSE06": -0.37, "r²SCAN": -0.35, "PBEsol": -0.31}, "parts_of_PBEsol's_change_eV": {"initial_state": -0.41, "final_state": 0.1}}], "near_atoms_angstrom": {"O109": [0.0, 0.0, 0.0], "Al172": [0.88, -0.83, -1.25], "Al169": [-0.65, 1.62, -0.21], "Al156": [-1.58, -1.0, -0.11], "O204": [-0.48, -1.87, -1.36], "O129": [-2.32, 0.64, -0.19], "O198": [1.32, 2.16, -0.59], "O274": [-0.59, 2.08, 1.57], "O82": [-1.66, -1.31, 1.64], "O264": [2.45, -1.09, -0.42], "O205": [2.02, 0.64, 1.73], "O266": [0.98, 0.28, -2.6], "Zn29": [1.9, -1.27, 1.99], "Al170": [3.09, 0.69, 0.26], "Al189": [1.02, 1.96, 2.31], "O100": [-1.13, 2.72, -1.53], "Al195": [1.99, 1.66, -2.14], "In20": [-2.27, 3.02, 2.44], "O223": [-5.46, 4.2, -0.5]}, "PBEsol's initial-state changes of the near atoms' lines, with no hole, eV": {"O109 1s": -1.86, "Al172 2p": -1.03, "Al169 2p": -1.34, "Al156 2p": -0.77, "O204 1s": -1.2, "O129 1s": -1.54, "O198 1s": -0.99, "O82 1s": -0.65, "O264 1s": -0.03, "O205 1s": -0.67, "O266 1s": -0.41, "Zn29 2p": -0.56, "Al170 2p": -0.35, "Al189 2p": -0.39, "O100 1s": -0.58, "Al195 2p": -0.52}}], "agreement_of_the_functionals_on_the_changes": {"margin": 0.1, "all methods": {"on_each_atom's_sign": {"agree": 4, "disagree": 0, "too_close_to_tell": 2}, "on_each_pair's_order": {"agree": 13, "disagree": 0, "too_close_to_tell": 2}}, "r²SCAN against HSE06": {"on_each_atom's_sign": {"agree": 4, "disagree": 0, "too_close_to_tell": 2}, "on_each_pair's_order": {"agree": 13, "disagree": 0, "too_close_to_tell": 2}, "mean_difference": -0.00833, "mean_absolute_difference_as_percent_of_the_mean_size": 4.9, "mean_absolute_difference_in_changes_between_atoms_as_percent_of_their_mean_size": 4.7}, "PBEsol against HSE06": {"on_each_atom's_sign": {"agree": 3, "disagree": 0, "too_close_to_tell": 2}, "on_each_pair's_order": {"agree": 8, "disagree": 0, "too_close_to_tell": 2}, "mean_difference": 0.044, "mean_absolute_difference_as_percent_of_the_mean_size": 10.2, "mean_absolute_difference_in_changes_between_atoms_as_percent_of_their_mean_size": 8.6}}, "median minutes for one hole on 32 CPUs, with each functional starting from the last one's orbitals": {"PBEsol": 6.7, "r²SCAN": 5.4, "HSE06": 51.5}, "run_times": ["single points of the ground state in VASP, in PBEsol, then r²SCAN, then HSE06, 3 runs (273 to 274 atoms): 4,402 to 5,150 s each on 32 vCPUs (AMD EPYC, Intel Xeon).", "single points with a core hole in VASP, in PBEsol, then r²SCAN, then HSE06, 23 runs (273 to 274 atoms): 3,255 to 10,407 s each on 32 vCPUs (AMD EPYC, Intel Xeon).", "single points with a core hole and no empty bands in VASP, from PBEsol's ground state, in PBEsol (274 atoms): 506 s on 32 vCPUs (AMD EPYC)."]}